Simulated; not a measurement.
{"formula": "GeAsP", "space_group": "P2_1", "property": "infrared spectrum", "method": {"name": "r²SCAN+rVV10, from the harmonic vibrations at Γ and the Born charges, with the response to a field in r²SCAN", "program": "dft", "known_error": "In our tests of r²SCAN on 200 measured infrared and Raman lines of 41 crystals, half of the frequencies were within 1.6% and nine in ten within 7%, soft ones worst, but no intensity was compared with a measurement."}, "notes": ["By symmetry, the optical modes are 8A + 7B, seen in both Raman and infrared spectra.", "Only a few kinds of bond are examined in naming a mode's motion, so it may also stretch others.", "The lines are at their harmonic, transverse frequencies. Stability away from Γ wasn't calculated. Intensities are areas, averaged over directions and for a mole of the formula as it's written. A relative one has the largest as 100. Brackets give the direction of the field that is absorbed. Only the main shares of the kinetic energy are given."], "caution": "The crystal's structure or ground state is in some doubt; see the notes after the results.", "structure": {"cell": {"a": 5.103, "b": 5.104, "c": 5.177, "beta": 89.97}, "sites": [["Ge", "2a", 0.2452, 0, 0.0001], ["As", "2a", 0.4068, 0.6559, 0.2918], ["P", "2a", 0.0837, 0.3329, 0.2686]], "relaxed_in": "r²SCAN+rVV10", "starting_structure": "a calculated one from the Alexandria database"}, "values": {"infrared_active_lines": 15, "strongest_line_cm-1": 343, "its_intensity_km_per_mol": 49.3, "total_intensity_km_per_mol": 203, "highest_polar_longitudinal_frequency_cm-1": 375, "lines": [{"frequency_cm-1": 96, "symmetry": "A (∥ b)", "relative_intensity": 0, "raman_active": true, "kinetic_energy": "Ge 60%, As 30%"}, {"frequency_cm-1": 120, "symmetry": "A (∥ b)", "relative_intensity": 5, "raman_active": true, "kinetic_energy": "As 42%, Ge 41%, P 17%"}, {"frequency_cm-1": 121, "symmetry": "B (⊥ b)", "relative_intensity": 6, "raman_active": true, "kinetic_energy": "As 49%, Ge 35%, P 16%"}, {"frequency_cm-1": 162, "symmetry": "A (∥ b)", "relative_intensity": 11, "raman_active": true, "kinetic_energy": "As 83%"}, {"frequency_cm-1": 171, "symmetry": "B (⊥ b)", "relative_intensity": 18, "raman_active": true, "kinetic_energy": "As 50%, P 27%, Ge 24%"}, {"frequency_cm-1": 216, "symmetry": "A (∥ b)", "relative_intensity": 16, "raman_active": true, "kinetic_energy": "P 36%, Ge 35%, As 29%"}, {"frequency_cm-1": 227, "symmetry": "B (⊥ b)", "relative_intensity": 25, "raman_active": true, "kinetic_energy": "As 62%, Ge 30%"}, {"frequency_cm-1": 258, "symmetry": "A (∥ b)", "relative_intensity": 51, "raman_active": true, "kinetic_energy": "Ge 54%, As 45%"}, {"frequency_cm-1": 258, "symmetry": "B (⊥ b)", "relative_intensity": 7, "raman_active": true, "kinetic_energy": "Ge 63%, As 32%"}, {"frequency_cm-1": 279, "symmetry": "A (∥ b)", "relative_intensity": 0, "raman_active": true, "kinetic_energy": "P 58%, Ge 28%"}, {"frequency_cm-1": 316, "symmetry": "B (⊥ b)", "relative_intensity": 26, "raman_active": true, "kinetic_energy": "P 56%, Ge 33%"}, {"frequency_cm-1": 343, "symmetry": "B (⊥ b)", "relative_intensity": 100, "raman_active": true, "kinetic_energy": "P 80%, Ge 20%", "motion": "stretches Ge–P"}, {"frequency_cm-1": 356, "symmetry": "A (∥ b)", "relative_intensity": 31, "raman_active": true, "kinetic_energy": "P 81%", "motion": "stretches As–P"}, {"frequency_cm-1": 371, "symmetry": "A (∥ b)", "relative_intensity": 65, "raman_active": true, "kinetic_energy": "P 73%, Ge 26%", "motion": "stretches Ge–P"}, {"frequency_cm-1": 373, "symmetry": "B (⊥ b)", "relative_intensity": 50, "raman_active": true, "kinetic_energy": "P 72%", "motion": "stretches As–P and Ge–P"}]}, "ground_state": {"method": "r²SCAN+rVV10", "program": "dft", "energy_above_hull_meV_per_atom": 23, "magnetic_order": "none"}, "notes_on_the_results": {"notes": ["The Born charges, as means over directions and each element's atoms, are 1.40 for Ge, −0.39 for As and −1.01 for P. A line's dipole needn't follow from the mean Born charges, since their principal values run from 0.69 to 1.77 for Ge, from −0.62 to −0.02 for As and from −1.21 to −0.67 for P.", "The remaining notes are on the crystal's structure and ground state.", "At its size, the gap in r²SCAN+rVV10 is typically 20 to 40% too narrow, by our tests, and can be under half the real one."]}, "run_times": {"this_property": ["r²SCAN+rVV10 finite-difference Γ-point phonons with their ground state (6 atoms, 108 k-points): 44 s on 16 vCPUs (AMD EPYC).", "r²SCAN DFPT permittivity and Born charges with their ground state (6 atoms, 108 k-points, 400-point k-mesh for the density and further k-points of its own for the field's response): 38 s on 16 vCPUs (AMD EPYC).", "Together these used 22 vCPU-minutes."]}}